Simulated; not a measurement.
{"property": "the formation energy and dipole of a step, from a vicinal face", "crystal": "fcc Rh", "terrace": "(100)", "step": "the step along [010]", "vicinal_face": "(501)", "PBEsol_sizes_ang": {"terraces' width": 9.44, "step's period": 3.77, "step's height": 1.89}, "series": ["The step along [010] on Rh(100), by the terraces' width", "The step along [010] between (100) terraces, on the (501) faces of fcc crystals, by the crystal"], "method": "Plane-wave PAW DFT in VASP 6.6.1, in r²SCAN+rVV10, PBEsol, RPBE and LDA, with the dataset Rh (made for PBE), a cutoff of 400 eV and 0.3 eV of first-order Methfessel–Paxton smearing, from which the energies are extrapolated to none. In rVV10, b is 11.95. PBEsol relaxed the atoms, keeping their symmetry, until no force passed 0.008 eV/Å, with rough real-space projectors and 24 k-points in the whole zone. Each method's energy is a single point on that structure, stretched to the method's own bulk lattice, on 108 k-points in PBEsol and as dense a mesh in the others. Each slab's energy includes a small correction for the truncation of its Ewald sum. The runs have no spin. There is no spin–orbit, zero-point or thermal term. No reconstruction was tried, though some real faces and edges have one.", "definitions": "A vicinal face is a regular staircase of terraces and steps, each one layer high. The step's energy is the face's energy less that of its terraces, for each period or length of step, so it includes the steps' interaction at this spacing. The terraces' part is read from a straight line through the energies of relaxed flat slabs of 4 to 14 layers, whose single points have 1764 k-points, at as many Rh atoms for the area projected on the terrace. That fit, and the mean that gives the terrace's work function, weight the thicker slabs more. The dipole is the fall in the work function from the flat terrace's, times the face's area for each period of step and the vacuum's permittivity, and is positive with its positive end outward. Each slab was cut from the bulk crystal with a centre of inversion, so that its two faces are alike, and no atom is held. Lengths are in Å, and atoms are listed from the outermost in. Neighbours are those within 3.20 Å as cut. An atom's move and the mean change in its distances to them are from the slab as cut. Its d centre is the mean energy of its filled d states, relative to the Fermi level.", "known_errors": "This method missed our check against 13 measured step energies, some of which are free energies at high temperature. r²SCAN+rVV10's median error was 17% (PBEsol 11%, LDA 14%, RPBE 41%), within our mark of 20%, but only 61% of clearly different pairs came in the right order, where we asked for 80%. Its eight values on Cu, Ag, Pt and Pb were all within 20%, and two on TiN(100) within 31%. On Nb(110) it was five times the measured value, whose surface probably held oxygen. Its dipoles were 28% under the measured one on Cu(111), and 76% under on Pt(111). In PBEsol tests, steps' energies on Cu(111), Cu(100), Ru(0001), Mo(110) and Ir(111) stayed within ±1.5% in slabs 16 to 24 Å thick. Al's were up to 17% higher at 18 Å than at 24 Å with a denser k-mesh and wider smearing, and their dipoles were up to 3.5 times as large, or of the other sign. From 24 to 36 Å, four of Al's then stayed within ±3%, though their dipoles still moved by 10 to 28%. One on Ir(110) varied by ±9% from 18 to 30 Å, one on Pb(100) by ±10% from 18 to 24 Å, and one on Pb(111) by ±13% from 18 to 36 Å. On wide terraces of Cu and Ag, a k-mesh 1.7 times as dense each way moved them by 1 to 3%. Relaxing in each method moved those on Cu, Ru, Mo and TiN(100) by at most 0.5%. None of 13 steps found a lower structure when shaken in a cell twice as long.", "step_energy_meV_per_period": {"r²SCAN+rVV10": 449, "PBEsol": 472, "RPBE": 353, "LDA": 504}, "step_energy_meV_per_ang": {"r²SCAN+rVV10": 118.4, "PBEsol": 124.9, "RPBE": 91.8, "LDA": 134.3}, "agreement": "The methods agree on its sign, and their range is 34% of their mean.", "changes_in_PBEsol's_energy_per_period_in_numerical_checks": {"a slab about 13 Å thick in place of 18": "-4 meV (1%)", "a k-mesh about 1.25 times as coarse each way": "-1 meV (0%)", "the two flat slabs of the nearest thicknesses in place of the line through all": "+11 meV (2%)"}, "trial_with_spin": "In r²SCAN+rVV10, on the relaxation's k-mesh and begun with 1 μB on each transition-metal atom, the thinner slab kept up to 0.53 μB on an atom, and changed in energy by -2 meV for each period of step, with its terrace and all that lies beneath.", "vicinal_face's_surface_energy_J_per_m2": {"r²SCAN+rVV10": 3.156, "PBEsol": 3.0, "RPBE": 2.258, "LDA": 3.209}, "vicinal_face's_work_function_eV": {"r²SCAN+rVV10": 4.94, "PBEsol": 4.98, "RPBE": 4.67, "LDA": 5.25}, "step_dipole_debye_per_period": {"r²SCAN+rVV10": 0.241, "PBEsol": 0.23, "RPBE": 0.215, "LDA": 0.225}, "change_in_PBEsol's_dipole_on_the_thinner_slab": "+0.011 debye (5%)", "in_PBEsol": {"missing_neighbours_per_period_beyond_the_terraces'": 2.0, "estimate_from_the_terrace's_energy_and_square_roots_of_neighbour_counts_meV_per_period": 706, "fall_in_the_step's_energy_by_relaxation_meV_per_period": 91, "slab": {"face": "(501)", "atoms": {"Rh": 48}, "thickness_in_the_terrace's_layers": 9.6, "cell_ang": [[3.774, 0.0, 0.0], [0.0, 9.622, 0.0], [0.0, 0.0, 29.4]], "upper_face's_atoms_that_lack_neighbours": ["Rh at 0.94 4.95 23.26; 6 neighbours; moved by +0.00 -0.04 -0.14; bonds -2.7%; d centre -2.17 eV", "Rh at 2.83 3.16 22.92; 8 neighbours; moved by +0.00 +0.01 -0.11; bonds -1.6%; d centre -2.46 eV", "Rh at 0.94 1.32 22.57; 8 neighbours; moved by +0.00 +0.02 -0.08; bonds -1.1%; d centre -2.40 eV", "Rh at 2.83 9.07 22.22; 8 neighbours; moved by +0.00 +0.01 -0.07; bonds -1.0%; d centre -2.39 eV", "Rh at 0.94 7.21 21.90; 9 neighbours; moved by +0.00 -0.01 -0.01; bonds -0.8%; d centre -2.61 eV", "Rh at 2.83 5.39 21.58; 11 neighbours; moved by +0.00 +0.03 +0.03; bonds -0.8%; d centre -3.00 eV"]}}, "terrace's_surface_energy_J_per_m2": {"r²SCAN+rVV10": 3.018, "PBEsol": 2.847, "RPBE": 2.15, "LDA": 3.044}, "terrace's_work_function_eV": {"r²SCAN+rVV10": 5.19, "PBEsol": 5.22, "RPBE": 4.89, "LDA": 5.48}, "bulk_lattices_ang": {"r²SCAN+rVV10": {"a": 3.795}, "PBEsol": {"a": 3.774}, "RPBE": {"a": 3.848}, "LDA": {"a": 3.754}}, "run_times": ["r²SCAN+rVV10 fit of a bulk lattice, in VASP (1 atoms): 94 s on 16 vCPUs (AMD EPYC).", "PBEsol fit of a bulk lattice, in VASP (1 atoms): 28 s on 16 vCPUs (Intel Xeon).", "RPBE fit of a bulk lattice, in VASP (1 atoms): 28 s on 16 vCPUs (AMD EPYC).", "LDA fit of a bulk lattice, in VASP (1 atoms): 46 s on 16 vCPUs (AMD EPYC).", "PBEsol relaxation of a slab, in VASP, 2 runs (34 to 48 atoms): 209 to 563 s each on 32 vCPUs (AMD EPYC).", "r²SCAN+rVV10 single point of a slab, in VASP, 3 runs (34 to 48 atoms): 154 to 3,119 s each on 32 vCPUs (AMD EPYC).", "PBEsol relaxation of a slab, in VASP, 11 runs (4 to 14 atoms): 57 to 825 s each on 16 vCPUs (AMD EPYC, Intel Xeon).", "r²SCAN+rVV10 single point of a slab, in VASP, 11 runs (4 to 14 atoms): 177 to 1,535 s each on 16 vCPUs (AMD EPYC, Intel Xeon).", "PBEsol single point of a slab, in VASP, 3 runs (34 to 48 atoms): 666 to 3,451 s each on 32 vCPUs (AMD EPYC, Intel Xeon).", "PBEsol single point of a slab, in VASP, 11 runs (4 to 14 atoms): 65 to 589 s each on 16 vCPUs (AMD EPYC, Intel Xeon).", "RPBE single point of a slab, in VASP (48 atoms): 1,234 s on 32 vCPUs (AMD EPYC).", "RPBE single point of a slab, in VASP, 11 runs (4 to 14 atoms): 51 to 589 s each on 16 vCPUs (AMD EPYC).", "LDA single point of a slab, in VASP (48 atoms): 1,502 s on 32 vCPUs (AMD EPYC).", "LDA single point of a slab, in VASP, 11 runs (4 to 14 atoms): 69 to 646 s each on 16 vCPUs (AMD EPYC, Intel Xeon)."]}